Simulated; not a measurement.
{"material": "amorphous SiO₂/largely crystalline HfO₂ with an oxide layer of 75% Sn and 25% Sc", "family": "dipole layers between amorphous silica and largely crystalline hafnia", "design": {"dopant": "Sc", "codopant": "Sn", "share": 75}, "added_cations_1e14_per_cm2": {"Sc": 1.81, "Sn": 5.44}, "method": "Learned potentials made this structure. NEP89 quenched the two films, and PET-MAD relaxed them, and then, with every mass set to 25 u, melted the middle of the stack at 5000 K, held it at 3200 K for 4.5 ps, cooled it to 1400 K in 9 ps and then to 100 K, and relaxed it. r²SCAN at 500 eV (PAW, Γ point, dipole correction) then relaxed it for up to 12 steps, towards 0.12 eV/Å. Atoms tagged 0 stayed where the potentials put them, and those tagged 2 moved as one body. The undoped stacks' and crystalline oxides' values were calculated beforehand in the DFT code, with the same PAW files. A threshold shift is the vacuum step of a blank, which is the same stack with a layer of HfO₂, less this stack's.", "check_against_measurements": "This method missed its check: for six elements, differences between mean shifts were 0.32 V off, where 0.25 was allowed and predicting no change gives 0.44. That supports a large change's direction, and not its size. The other quantities are unchecked. Measured with Sc alone, in other stacks: −0.05 V for a whole film of its oxide, with fixed charge taken out (Adachi et al., ECS Transactions 11(4), 157, 2007). No measured shift was compared for Sn.", "limits": "There is no silicon channel, gate metal or fixed charge, and the layer was put at the interface by hand. The potentials have no explicit long-range electrostatics. PET-MAD's energies favour large dipoles more than r²SCAN's do, so it probably exaggerates differences between layers. The slab's free faces can set its gap. The melt's height is fixed by an assumed volume for each oxide, which the added thickness mostly repeats.", "note": "This is one small glass. Its step scatters from glass to glass by 0.6 to 1.2 V, depending on the layer, so only the mean of many is a prediction. A state's shares are as the DFT code divides it among the atoms, and another division would give other shares.", "zero_of_the_shifts": "The blank only adds HfO₂ to HfO₂, which should shift nothing, yet its vacuum step lies 0.26 ± 0.05 V from that of the stack with no layer, for an unknown cause. So the zero of these shifts is unsure by about that much, and those from the blank were mostly more negative than the measured ones. This layer's mean shift is negative from the blank and positive from the stack with no layer, so the calculation doesn't show which way it moves a threshold.", "threshold_shift_of_all_cells_V": {"mean": -0.063, "standard_error": 0.071, "cells": 120, "mean_from_the_stack_with_no_layer": 0.221}, "r2SCAN": {"vacuum_step_hafnia_less_silica_eV": -0.434, "slab_gap_eV": 3.295, "highest_filled_state_shares": {"O": 0.94, "Si": 0.0, "Hf": 0.05, "Sn": 0.0, "Sc": 0.0}, "lowest_empty_state_shares": {"O": 0.58, "Si": 0.04, "Hf": 0.03, "Sn": 0.29, "Sc": 0.06}, "threshold_shift_V": -0.531, "largest_force_left_eV_per_angstrom": 0.116, "dopants": {"Sc": {"effective_coordination_number": 4.06, "oxygen_bond_angstrom": 2.022, "share_of_its_oxygens_on_Si": 0.0, "share_of_its_oxygens_on_Hf": 0.62}, "Sn": {"effective_coordination_number": 4.78, "oxygen_bond_angstrom": 2.014, "share_of_its_oxygens_on_Si": 0.17, "share_of_its_oxygens_on_Hf": 0.61}}, "Si_O_Si_bridges": 46, "oxygens_on_one_Si": 4, "O_O_bonds": 0}, "HSE06_on_that_structure": {"vacuum_step_hafnia_less_silica_eV": -0.488, "slab_gap_eV": 4.381}, "structure_from_the_learned_potentials": {"cell_angstrom": [10.5, 10.5, 29.0], "elements": "O Si Si Si O O O Si O O O O O O O Si O O Si Si O O Si O O Si O O Si O Si O Si O Si O O O Si O O O O O Si Si O O O Si O O O O Si O O Si O O O O O Si O Si O Si Si Si O O O O Hf O O O Hf Hf O Hf O Hf Hf O O Hf O O O O Hf O O O O Hf Hf O O O Hf O O Hf O O O O Hf O Hf Hf O O Hf Hf Hf O O O O O O O O O Hf O O Hf Hf Hf Hf O O O O Hf O O O O O O O Sn O O Sn Sc Sn O O Sc O O O O Sn Sn O O O O Sn", "tags": "00010101100101010011101101110001011110000001000010010101011110101100010112121211111222221212111212222222112122211212121121221211112122121122211111111111111111111111111", "positions_angstrom": [[7.743, 0.365, 5.464], [9.655, 6.299, 8.083], [7.18, 1.645, 6.34], [8.727, 5.912, 10.741], [1.966, 5.513, 5.667], [2.858, 4.033, 9.619], [10.245, 7.582, 7.298], [2.566, 9.437, 10.191], [2.13, 0.431, 10.7], [6.762, 8.245, 5.27], [7.498, 1.3, 7.918], [9.972, 0.573, 10.749], [8.402, 5.485, 7.433], [5.688, 9.732, 12.592], [0.429, 5.288, 8.005], [9.356, 0.921, 12.243], [3.124, 0.401, 6.691], [3.268, 7.054, 7.429], [2.193, 7.34, 12.118], [3.315, 4.518, 11.087], [7.168, 5.756, 10.47], [9.973, 4.476, 5.713], [5.658, 6.05, 10.81], [5.647, 7.264, 11.863], [5.882, 6.712, 7.257], [10.34, 6.013, 13.19], [7.006, 10.173, 10.086], [5.345, 1.463, 11.342], [1.796, 0.036, 7.561], [5.55, 1.588, 6.14], [4.544, 6.226, 8.015], [1.673, 8.314, 10.936], [3.195, 3.532, 8.107], [9.324, 6.833, 9.561], [10.262, 3.583, 11.499], [10.125, 0.181, 13.409], [9.956, 5.732, 14.738], [1.057, 1.199, 8.455], [6.973, 10.341, 8.466], [4.412, 6.795, 5.131], [4.245, 4.676, 7.633], [9.366, 8.758, 5.279], [4.045, 2.17, 8.216], [4.936, 4.682, 11.26], [7.913, 9.271, 5.859], [8.308, 4.665, 6.035], [7.144, 5.593, 5.232], [2.264, 9.379, 8.606], [0.401, 4.623, 12.548], [2.872, 6.86, 5.851], [5.365, 10.351, 8.108], [4.772, 6.559, 9.556], [7.734, 9.245, 7.508], [4.114, 9.179, 10.637], [6.051, 6.814, 5.646], [0.802, 2.753, 10.597], [7.751, 3.126, 6.009], [6.416, 0.266, 11.485], [1.058, 7.058, 13.196], [3.418, 8.1, 12.899], [2.668, 5.959, 11.434], [1.903, 3.441, 7.095], [9.139, 6.499, 12.196], [0.908, 4.65, 6.572], [9.315, 4.424, 10.517], [4.705, 8.546, 12.033], [0.64, 10.018, 6.59], [0.274, 8.526, 6.099], [4.538, 0.976, 7.258], [0.836, 1.227, 10.086], [1.712, 7.989, 5.461], [8.417, 4.413, 16.838], [0.318, 3.18, 15.034], [2.166, 5.777, 22.048], [10.062, 2.45, 19.621], [10.139, 2.282, 21.842], [3.286, 3.748, 15.549], [2.167, 9.277, 22.051], [4.451, 2.33, 19.883], [4.693, 5.749, 19.674], [5.476, 2.132, 14.249], [10.13, 5.687, 19.766], [1.896, 7.099, 16.241], [3.632, 9.276, 23.448], [6.297, 0.533, 22.346], [7.412, 2.284, 22.049], [4.884, 5.782, 21.864], [6.297, 7.531, 22.347], [8.261, 1.934, 18.608], [4.927, 0.53, 23.821], [7.967, 10.177, 16.236], [7.742, 4.033, 23.865], [9.992, 9.081, 19.751], [6.4, 5.836, 18.365], [0.758, 4.041, 20.249], [7.409, 9.282, 22.052], [0.314, 6.221, 17.972], [3.632, 2.276, 23.448], [8.889, 2.281, 23.429], [10.181, 7.531, 23.796], [7.741, 0.534, 23.864], [10.138, 5.78, 21.841], [3.631, 5.776, 23.446], [4.884, 9.282, 21.865], [3.538, 7.482, 19.959], [1.798, 0.417, 18.195], [2.484, 7.526, 23.865], [8.293, 9.607, 18.889], [2.484, 4.026, 23.864], [4.928, 7.528, 23.822], [1.052, 0.526, 22.329], [6.098, 3.986, 20.216], [2.153, 7.494, 18.368], [1.052, 4.026, 22.327], [3.284, 0.688, 19.72], [2.484, 0.526, 23.869], [7.157, 3.774, 18.426], [8.889, 5.78, 23.429], [1.882, 2.17, 15.442], [10.012, 8.525, 15.027], [10.182, 4.028, 23.797], [8.829, 7.294, 19.772], [10.18, 0.531, 23.797], [4.928, 4.03, 23.823], [6.038, 7.599, 20.242], [4.885, 2.283, 21.866], [5.95, 0.463, 20.124], [3.59, 4.052, 19.748], [4.524, 9.311, 19.715], [3.112, 9.244, 18.165], [2.167, 2.275, 22.051], [7.257, 7.719, 18.584], [1.052, 7.527, 22.327], [8.888, 9.28, 23.429], [6.917, 0.434, 18.086], [7.411, 5.782, 22.05], [0.885, 7.493, 20.183], [8.821, 4.217, 19.549], [7.742, 7.531, 23.863], [6.297, 4.032, 22.347], [10.137, 9.281, 21.842], [0.462, 0.462, 20.058], [0.587, 9.099, 18.089], [5.653, 2.247, 18.269], [2.736, 1.244, 13.927], [3.132, 1.568, 17.02], [8.452, 1.763, 14.972], [9.752, 10.421, 15.369], [5.84, 9.143, 18.164], [0.759, 2.194, 18.155], [10.298, 7.073, 16.243], [3.477, 5.825, 15.997], [4.124, 2.02, 12.823], [9.384, 2.548, 12.374], [8.169, 7.113, 16.758], [6.873, 0.623, 14.736], [2.955, 3.428, 12.204], [5.78, 0.745, 16.342], [3.565, 6.029, 17.944], [5.916, 4.052, 16.649], [8.968, 3.691, 15.056], [4.785, 2.496, 16.249], [7.735, 0.586, 12.397], [0.936, 0.493, 16.176], [7.517, 4.758, 14.246], [5.192, 6.585, 15.465], [6.881, 5.715, 15.894]]}, "structure_after_r2SCAN": {"cell_angstrom": [10.5, 10.5, 29.0], "elements": "O Si Si Si O O O Si O O O O O O O Si O O Si Si O O Si O O Si O O Si O Si O Si O Si O O O Si O O O O O Si Si O O O Si O O O O Si O O Si O O O O O Si O Si O Si Si Si O O O O Hf O O O Hf Hf O Hf O Hf Hf O O Hf O O O O Hf O O O O Hf Hf O O O Hf O O Hf O O O O Hf O Hf Hf O O Hf Hf Hf O O O O O O O O O Hf O O Hf Hf Hf Hf O O O O Hf O O O O O O O Sn O O Sn Sc Sn O O Sc O O O O Sn Sn O O O O Sn", "tags": "00010101100101010011101101110001011110000001000010010101011110101100010112121211111222221212111212222222112122211212121121221211112122121122211111111111111111111111111", "positions_angstrom": [[7.743, 0.365, 5.464], [9.655, 6.299, 8.083], [7.18, 1.645, 6.34], [8.677, 5.756, 10.734], [1.966, 5.513, 5.667], [2.825, 3.98, 9.623], [10.245, 7.582, 7.298], [2.533, 9.349, 10.199], [2.075, 0.332, 10.718], [6.762, 8.245, 5.27], [7.498, 1.3, 7.918], [9.926, 0.471, 10.672], [8.402, 5.485, 7.433], [5.688, 9.581, 12.579], [0.429, 5.288, 8.005], [9.338, 0.709, 12.202], [3.124, 0.401, 6.691], [3.268, 7.054, 7.429], [2.14, 7.213, 12.116], [3.317, 4.396, 11.104], [7.127, 5.743, 10.375], [9.973, 4.476, 5.713], [5.62, 5.965, 10.786], [5.577, 7.136, 11.885], [5.882, 6.712, 7.257], [10.271, 5.83, 13.189], [7.003, 10.077, 10.058], [5.288, 1.3, 11.299], [1.796, 0.036, 7.561], [5.55, 1.588, 6.14], [4.544, 6.226, 8.015], [1.668, 8.172, 10.89], [3.195, 3.532, 8.107], [9.364, 6.699, 9.607], [10.191, 3.43, 11.501], [10.08, -0.188, 13.275], [9.924, 5.353, 14.686], [1.057, 1.199, 8.455], [6.973, 10.341, 8.466], [4.412, 6.795, 5.131], [4.245, 4.676, 7.633], [9.366, 8.758, 5.279], [4.045, 2.17, 8.216], [4.942, 4.568, 11.194], [7.913, 9.271, 5.859], [8.308, 4.665, 6.035], [7.144, 5.593, 5.232], [2.264, 9.379, 8.606], [0.38, 4.493, 12.47], [2.872, 6.86, 5.851], [5.365, 10.351, 8.108], [4.734, 6.534, 9.559], [7.734, 9.245, 7.508], [4.083, 9.097, 10.651], [6.051, 6.814, 5.646], [0.763, 2.66, 10.592], [7.751, 3.126, 6.009], [6.384, 0.141, 11.456], [0.962, 6.912, 13.131], [3.35, 8.005, 12.898], [2.69, 5.832, 11.49], [1.903, 3.441, 7.095], [9.038, 6.296, 12.216], [0.908, 4.65, 6.572], [9.161, 4.218, 10.543], [4.646, 8.428, 12.038], [0.64, 10.018, 6.59], [0.274, 8.526, 6.099], [4.538, 0.976, 7.258], [0.808, 1.146, 10.077], [1.712, 7.989, 5.461], [8.364, 3.826, 16.762], [0.323, 2.745, 14.965], [2.041, 5.068, 21.929], [9.953, 1.759, 19.509], [10.014, 1.572, 21.722], [3.234, 3.148, 15.485], [2.042, 8.568, 21.932], [4.361, 1.632, 19.763], [4.592, 5.051, 19.549], [5.428, 1.68, 14.204], [10.04, 4.994, 19.637], [1.813, 6.534, 16.146], [3.507, 8.567, 23.329], [6.172, -0.176, 22.227], [7.287, 1.575, 21.93], [4.759, 5.073, 21.745], [6.172, 6.822, 22.228], [8.16, 1.253, 18.49], [4.802, -0.179, 23.702], [7.886, 9.657, 16.112], [7.618, 3.324, 23.746], [9.877, 8.383, 19.633], [6.302, 5.169, 18.229], [0.653, 3.342, 20.12], [7.284, 8.573, 21.932], [0.228, 5.562, 17.849], [3.507, 1.566, 23.329], [8.764, 1.572, 23.31], [10.056, 6.822, 23.677], [7.616, -0.175, 23.745], [10.012, 5.071, 21.722], [3.506, 5.067, 23.327], [4.759, 8.572, 21.746], [3.438, 6.783, 19.842], [1.694, -0.254, 18.077], [2.359, 6.816, 23.746], [8.181, 8.929, 18.781], [2.359, 3.317, 23.745], [4.802, 6.818, 23.702], [0.927, -0.183, 22.21], [6.001, 3.296, 20.085], [2.062, 6.796, 18.265], [0.927, 3.317, 22.207], [3.172, 0.006, 19.606], [2.359, -0.184, 23.75], [7.09, 3.087, 18.314], [8.764, 5.071, 23.31], [1.798, 1.617, 15.383], [9.865, 8.035, 14.934], [10.058, 3.319, 23.678], [8.732, 6.602, 19.656], [10.055, -0.178, 23.678], [4.802, 3.32, 23.703], [5.92, 6.901, 20.127], [4.76, 1.574, 21.746], [5.831, -0.226, 20.012], [3.5, 3.356, 19.611], [4.412, 8.631, 19.606], [2.976, 8.569, 18.074], [2.042, 1.566, 21.931], [7.151, 7.054, 18.502], [0.926, 6.818, 22.207], [8.763, 8.571, 23.31], [6.819, -0.249, 17.935], [7.286, 5.072, 21.93], [0.782, 6.81, 20.063], [8.728, 3.53, 19.442], [7.617, 6.822, 23.744], [6.172, 3.323, 22.228], [10.012, 8.572, 21.722], [0.367, -0.248, 19.913], [0.421, 8.379, 17.909], [5.575, 1.556, 18.15], [2.671, 0.864, 13.772], [3.032, 0.971, 16.964], [8.438, 1.254, 14.92], [9.668, 9.944, 15.224], [5.723, 8.477, 18.049], [0.621, 1.507, 18.019], [10.205, 6.647, 16.234], [3.364, 5.222, 15.864], [4.065, 1.788, 12.807], [9.42, 2.336, 12.428], [8.073, 6.542, 16.683], [6.797, 0.126, 14.622], [2.994, 3.282, 12.21], [5.652, 0.101, 16.189], [3.476, 5.345, 17.813], [5.909, 3.356, 16.537], [8.961, 3.198, 14.956], [4.692, 1.867, 16.2], [7.712, 0.441, 12.338], [0.898, -0.122, 16.023], [7.503, 4.241, 14.16], [5.106, 5.894, 15.338], [6.802, 5.084, 15.853]]}, "run_times": ["melt and quench of 2 cells with the learned potential PET-MAD, 64 runs (167 atoms): 2,119 to 5,516 s each on 4 vCPUs (AMD EPYC, Intel Xeon).", "r²SCAN relaxation, 127 runs (167 atoms): 116 to 1,240 s each on 16 vCPUs (AMD EPYC, Intel Xeon).", "HSE06 single point, 4 runs (167 atoms): 439 to 842 s each on 16 vCPUs (AMD EPYC, Intel Xeon)."]}